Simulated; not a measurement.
{"formula": "Bi3InO6", "space_group": "R-3", "property": "point defect", "of": {"defect": "O vacancy", "site": ["O", "18f", 0.0562, 0.2017, 0.3936]}, "method": {"name": "DD-RSH-CAM supercell at one k-point, with the atoms held where r²SCAN left them after a search in PBEsol, and corrected for its size", "program": "VASP 6.6.1, with our DFT code for the band gap and the permittivities, and pydefect 0.10.1 for the correction", "known_error": "Seven anion vacancies' levels were 0.2 eV from measured ones on average."}, "notes": ["In our tests on nine oxides of Zn, Cd or main-group metals, DD-RSH-CAM's gap was always wider than the measured one, by 0.7 eV on average. So this gap may be too wide, and levels may lie nearer one edge or both than is given.", "The remaining notes are on the crystal's structure and ground state.", "With spin–orbit coupling a gap in r²SCAN is usually too narrow, so it needn't be nearer the real one than the gap without."], "caution": "Some of these results are doubtful; see the notes after them.", "structure": {"cell": {"a": 10.327, "c": 10.749}, "sites": [["Bi", "18f", 0.05, 0.2571, 0.2031], ["In", "3a", 0, 0, 0], ["In", "3b", 0, 0, 0.5], ["O", "18f", 0.0202, 0.1725, 0.8715], ["O", "18f", 0.0562, 0.2017, 0.3936]], "relaxed_in": "r²SCAN", "starting_structure": "a calculated one from the Alexandria database"}, "values": {"host_band_gap_eV": 4.01, "stable_charges": [2, 0], "further_charges_may_be_stable": true, "transition_levels": [{"charges": "+2/0", "above_valence_band_eV": 2.49, "below_conduction_band_eV": 1.52}]}, "ground_state": {"method": "r²SCAN", "program": "our DFT code", "energy_above_hull_meV_per_atom": 59, "magnetic_order": "none"}, "notes_on_the_results": {"notes": ["Charges from +2 to 0 were calculated, in a supercell of 60 atoms whose images lie 10.3 Å apart. There, at one mean-value k-point, away from Γ, VASP relaxed eight defect structures with PBEsol, and then, with r²SCAN, the best at each charge that the defect held. A relaxation stops, often at its first step in the second functional, once it is predicted to gain under 4 meV more in the first or 8 meV in the second, and that gain is counted. One that runs out of steps may have up to 50 meV left. The size correction (after Kumagai and Oba) uses a static permittivity of 15 to 28 by axis. Of two sites it is on the one that is lowest at a charge of +2, by 0.01 eV in PBEsol. Its other charges were started only there, and on another site its levels may differ.", "VASP then ran DD-RSH-CAM on three of the defect's structures and on the perfect cell, with the atoms held. Those are the states that were stable in r²SCAN or might become so, and the hybrid hasn't tested any other charge. The valence-band top is the perfect cell's highest level, moved by r²SCAN's step from its k-point to the true top, and the gap of 4.0 eV is DD-RSH-CAM's by our DFT code. These values leave out spin–orbit coupling, which narrows the ground state's gap by 0.23 eV. DD-RSH-CAM's share of exact exchange falls from 100% at short range to 19% at long range, which is the inverse of the crystal's electronic permittivity, and is half way between at 0.4 Å.", "As the Fermi level rises through the gap, the defect's charge goes from +2 to 0. (+2/0) lies 2.49 eV above the valence-band top and 1.52 eV below the conduction-band bottom. It takes more than one electron at once (negative U), and there the charge +1 lies 0.37 eV higher. No negative state was found to be stable in the gap.", "Counting from the valence-band top, the study from r²SCAN's energies, in HSE06's gap of 3.4 eV, has (+2/0) at 1.98 eV. That puts (+2/0) 1.40 eV below HSE06's conduction-band bottom.", "At a charge of +2, its 2 nearest Bi (at first 2.14 to 2.37 Å away) move about 0.15 Å outwards, and its nearest In (at first 2.19 Å away) moves about 0.3 Å outwards. At a charge of 0, its 2 nearest Bi (at first 2.14 to 2.37 Å away) move by up to 0.2 Å outwards and 0.3 Å inwards, and its nearest In (at first 2.19 Å away) moves about 0.1 Å inwards.", "At a charge of +2, DD-RSH-CAM leaves a force of 1.2 eV/Å, net of any in the perfect cell, on an atom, so that state might gain up to some tenths of an eV by relaxing.", "No run was made at a negative charge, since the search stops where PBEsol shows no level of the defect's own for more electrons, so such a state isn't ruled out.", "The remaining notes are on the crystal's structure and ground state.", "Without spin–orbit coupling, a wide gap in r²SCAN of an oxide of Bi is typically within about 10% of the measured edge of absorption."]}, "run_times": {"this_property": ["Our DFT code, r²SCAN DFPT permittivity and Born charges with their ground state (20 atoms, 54 k-points, further k-points of its own for the field's response): 16 s on 16 vCPUs (AMD EPYC).", "Our DFT code, RPA@r²SCAN dielectric matrix at one q-point with its ground state (20 atoms, 4 k-points, 1,381 empty bands, 150 eV screening cutoff): 28 s on 16 vCPUs (AMD EPYC).", "Our DFT code, DD-RSH-CAM single point (20 atoms, 54 k-points): 1.9 min on 16 vCPUs (AMD EPYC).", "Our DFT code, DD-RSH-CAM's screened stand-in single point with band energies (20 atoms, 54 k-points, bands at 3 k-points): 3.2 min on 16 vCPUs (AMD EPYC).", "Our DFT code, r²SCAN single point (20 atoms, 54 k-points): 14 s on 4 vCPUs (Intel Xeon Platinum 8488C).", "Our DFT code, HSE06 single point with band energies (20 atoms, 54 k-points, bands at 3 k-points): 2.9 min on 16 vCPUs (AMD EPYC).", "Our DFT code, r²SCAN single point with band energies (20 atoms, 81 k-points, bands at 4 k-points): 11 s on 4 vCPUs (Intel Xeon 6975P-C).", "Our DFT code, r²SCAN DFPT Γ-point phonons, permittivity and Born charges with their ground state (20 atoms, 54 k-points, further k-points of its own for the field's response): 74 s on 16 vCPUs (AMD EPYC).", "pydefect, finite-size charge corrections, 9 runs: 2 to 3 s each on 4 vCPUs, summing to 19 s.", "Its runs, timed or not, include those on the perfect crystal, and the semilocal search for the defect's structures."]}}